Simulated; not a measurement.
{"formula": "CeSiI", "space_group": "P-3m1", "property": "magnetic ordering temperature, exchange couplings and magnons", "method": {"name": "r²SCAN linear response, with a classical Monte Carlo", "program": "The DFT code and UppASD 6.0.2", "known_error": "Our tests had too few crystals with such spins to give its error, but a weak ferromagnet's temperature can be over ten times too high."}, "notes": ["These values belong to the calculated collinear order, which may well not be the real one, and another order would have others.", "The spins are turned slightly, with all the electrons free to relax, and the energy is mapped on E = −Σ J e·e over pairs of unit vectors, so a positive J favours parallel spins.", "The response is on a k-mesh of 252 points, with 132 empty bands and a smearing of 0.1 eV.", "The Curie–Weiss temperature is much rougher than an ordering temperature, and can have the wrong sign where couplings compete.", "The remaining notes are on the crystal's structure and ground state.", "r²SCAN leaves the 4f electron of trivalent Ce at the Fermi level, which can make an insulator a metal. A partly filled 4f shell has several states in r²SCAN, and a calculation can end in one that is up to 0.1 eV per atom above the lowest.", "Without a U, r²SCAN+rVV10 can turn an insulating oxide or halide with moments into a metal.", "r²SCAN+rVV10 can give a metal moments that are too large, or that the real one lacks, and can choose the wrong order."], "caution": "Some of these results are doubtful; see the notes after them.", "values": {"neel_temperature_K": null}, "structure": {"cell": {"a": 4.156, "c": 11.76}, "sites": [["Ce", "2c", 0, 0, 0.1706], ["Si", "2d", "1/3", "2/3", 0.006], ["I", "2d", "1/3", "2/3", 0.6456]], "relaxed_in": "r²SCAN+rVV10", "starting_structure": "a calculated one from the Materials Project"}, "ground_state": {"method": "r²SCAN+rVV10", "program": "dft", "energy_above_hull_meV_per_atom": 0, "magnetic_order": "antiferromagnetic", "kind_of_order_is_decided_in_this_method": false}, "notes_on_the_results": {"notes": ["Because of the f moments of Ce, none of the figures below is given as a value.", "An oxide or a halide without a gap is often a false metal, whose couplings can be far from the real crystal's.", "In this calculation it is a metal. Its spins are Ce 1.01 μB, with what they induce around them. Spin–orbit coupling is left out, and the functional describes the f moments of Ce badly, so what follows may be far from the truth.", "The chief couplings in meV, each with the first atom's number of such neighbours and how their spins lie: Ce–Ce −2.67 (1 at 4.01 Å, opposed), +1.20 (4 at 4.16 Å, parallel), +0.17 (2 at 4.16 Å, parallel), +0.30 (2 at 5.78 Å, opposed), −0.26 (2 at 5.78 Å, opposed), +0.07 (2 at 5.78 Å, opposed), −0.24 (4 at 7.20 Å, parallel), −0.10 (2 at 7.20 Å, parallel), −0.38 (3 at 8.24 Å, opposed), −0.18 (3 at 8.24 Å, opposed), −0.14 (4 at 8.31 Å, parallel), −0.04 (2 at 8.31 Å, parallel).", "All of one atom's couplings add up to: Ce +7.49 meV. In such a sum each counts as positive where it favours this order. The model fades them out between 7 and 14 Å, and each sum is of the faded ones, though the chief couplings are given whole. Pairs that the crystal's symmetry relates have different couplings in this order, which no Heisenberg model on a rigid lattice would give. The couplings are therefore averaged for all but the magnons, and then add up to: Ce +7.49 meV. In the model, parallel spins lie 4.1 meV per spin above this order, with the structure held.", "Cooled in UppASD, the model ends in a spiral or canted state, 0.01 meV per spin below this order. That gain is only 0.1% of the cooled state's energy. In that state the Ce–Ce pairs at 8.79 Å that are opposed in this order have a mean cosine of +0.88, and the Ce–Ce pairs at 12.47 Å that are parallel in this order have a mean cosine of −0.25. It differs only in how its layers are stacked, so it counts as the same.", "In a classical Monte Carlo (UppASD) it orders at 14 K, against 29 K in mean field. In one direction its order has next to no stiffness, since its layers or chains are hardly coupled or since couplings cancel, and a lone layer or chain of such spins never quite orders. So the Monte Carlo's figure is only an estimate: the temperature at which the order spreads across the finite sample that was simulated, or across one of its layers. Whether and where the real crystal orders would depend on its anisotropy and on quantum fluctuations, which are left out. The Curie–Weiss temperature is −3.0 K.", "Magnons, by UppASD's linear spin-wave theory without anisotropy: their band is 23 meV wide, and long waves travel at 4.7 km/s in the fastest direction. The long waves' speed in the slowest direction couldn't be settled. The higher magnons would be broadened by the electrons' spin flips.", "The remaining notes are on the crystal's structure and ground state.", "The magnetic order is undecided, since the states that were compared may fill their orbitals differently."]}, "run_times": {"this_property": ["r²SCAN single point (12 atoms, 48 k-points, spin-polarised, light settings): 7.8 min on 4 vCPUs (AMD EPYC).", "r²SCAN single point with exchange couplings (12 atoms, 252 k-points, spin-polarised): 23 min on 32 vCPUs (AMD EPYC).", "UppASD, classical Heisenberg Monte Carlo temperature scan with the model's ground state and spin waves (4 spins and 260 couplings per cell, supercells of some thousands of spins): 77 s on 16 vCPUs (AMD EPYC).", "Together these used 13 vCPU-hours."]}}